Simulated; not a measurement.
{"formula": "BaSe2O5", "space_group": "P2_1/c", "property": "surface energy and band edges", "of": {"face": "(0 0 1)", "termination": "O (out of BaO), with Se at 1.02 Å, O at 1.15 Å, SeO at 1.98 Å, O at 2.54 Å, O at 3.56 Å, Ba (out of BaO) at 4.12 Å and BaO at 4.88 Å beneath it as cut"}, "method": {"name": "r²SCAN on a slab", "program": "dft"}, "notes": ["The cut isn't flat, but goes round some atoms.", "The cut breaks 11.2 Ba–O (2.86 to 2.98 Å) bonds per nm², for the two new faces together.", "The slab is bare and stoichiometric. A learned potential (PET-OMat) chose its cut and starting positions, from which r²SCAN relaxed it, with its middle held.", "The remaining notes are on the crystal's structure and ground state.", "The gap in r²SCAN is typically 20 to 30% too narrow, by our tests."], "caution": "Some of these results are doubtful; see the notes after them.", "structure": {"cell": {"a": 4.577, "b": 11.756, "c": 9.786, "beta": 92.48}, "sites": [["Ba", "4e", 0.2434, 0.1692, 0.4619], ["Se", "4e", 0.1852, 0.6053, 0.7436], ["Se", "4e", 0.2688, 0.5808, 0.355], ["O", "4e", 0.1169, 0.0358, 0.1578], ["O", "4e", 0.1554, 0.1566, 0.7584], ["O", "4e", 0.2335, 0.6913, 0.4598], ["O", "4e", 0.2404, 0.5585, 0.9043], ["O", "4e", 0.2887, 0.6388, 0.2001]], "relaxed_in": "r²SCAN", "starting_structure": "a calculated one from the Materials Project", "slab": {"atoms": 64, "thickness_A": 19.6, "surface_cell": {"a": 4.58, "b": 11.76, "gamma": 90.0}}}, "values": {"surface_energy_J_per_m2": null, "ionisation_energy_eV": null, "electron_affinity_eV": null}, "ground_state": {"method": "r²SCAN", "program": "dft", "energy_above_hull_meV_per_atom": 0, "magnetic_order": "none"}, "notes_on_the_results": {"notes": ["More than 3.5 Å below the face, neighbouring atoms move 0.5 Å against each other as the slab relaxes, so it may no longer be a piece of this crystal. So its figures are unreliable, and none is given as a value."], "on_the_method": {"known_error": "None applies, since it gives no value."}}, "run_times": {"this_property": ["The learned potential PET-OMat, first guess at the structure, which DFT may not use (32 atoms): 17 s on 4 vCPUs (AMD EPYC).", "The learned potential PET-OMat, screening and relaxations of candidate slabs, 4 runs: from 76 s (at most 128 atoms, 1 face) to 12 min (at most 200 atoms, 1 face) on 16 vCPUs, summing to 25 min.", "r²SCAN relaxation in a fixed cell, 5 runs (8 k-points, cell with vacuum): from 28 s (32 atoms, 9 steps) to 2.0 min (96 atoms, 10 steps) on 16 vCPUs (AMD EPYC), summing to 5.9 min.", "r²SCAN single point, 8 runs: from 10 s (32 atoms, 45 k-points) to 48 s (96 atoms, 10 k-points, cell with vacuum) on 16 vCPUs (AMD EPYC), summing to 3.3 min.", "r²SCAN single point, 2 runs (32 atoms): 34 s (6 k-points, cell with vacuum) and 39 s (30 k-points) on 4 vCPUs (AMD EPYC).", "r²SCAN single point with band energies, 2 runs (bands at 22 k-points, cell with vacuum): 95 s (64 atoms, 15 k-points) and 2.6 min (96 atoms, 10 k-points) on 16 vCPUs (AMD EPYC).", "r²SCAN single point with band energies, 2 runs (32 atoms, bands at 1 k-point): 16 s (12 k-points) and 19 s (20 k-points) on 4 vCPUs (AMD EPYC).", "HSE06 single point with band energies (32 atoms, 12 k-points, bands at 4 k-points): 30 s on 16 vCPUs (AMD EPYC).", "HSE06 single point, 2 runs (cell with vacuum): 48 s (32 atoms, 6 k-points) and 73 s (64 atoms, 3 k-points) on 16 vCPUs (AMD EPYC).", "Together these used 11 vCPU-hours.", "These runs were for 3 cuts of its faces together."]}}